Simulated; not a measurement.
{"formula": "Sr2SnO4", "space_group": "Cmce", "property": "self-trapping of a carrier as a small polaron", "of": {"carrier": "electron"}, "method": {"name": "r²SCAN supercell at one k-point, searched from several distortions in PBEsol, with the carrier's self-interaction avoided by taking its energy from an orbital of the distorted, neutral cell and its forces from a run with a twentieth of it, and corrected for the cell's size", "program": "VASP 6.6.1, with our DFT code for the permittivities, and pydefect 0.10.1 for the correction", "known_error": "In 34 cases in oxides and halides, of which only three were free holes, it agreed with measurement on whether a carrier traps itself."}, "notes": ["A starting distortion around a single atom was calculated for Sn, and for no other element.", "The values leave out spin–orbit coupling.", "The remaining notes are on the crystal's structure and ground state.", "The gap in r²SCAN is typically 20 to 30% too narrow, by our tests."], "caution": "Some of these results are doubtful; see the notes after them.", "structure": {"cell": {"a": 5.719, "b": 12.534, "c": 5.806}, "sites": [["Sr", "8f", 0, 0.1469, 0.4873], ["Sn", "4a", 0, 0, 0], ["O", "8e", 0.25, 0.4834, 0.25], ["O", "8f", 0, 0.1628, 0.0466]], "relaxed_in": "r²SCAN", "starting_structure": "a calculated one from the Materials Project"}, "values": {"trapping_energy_eV": 0.0}, "ground_state": {"method": "r²SCAN", "program": "our DFT code", "energy_above_hull_meV_per_atom": 0, "magnetic_order": "none"}, "notes_on_the_results": {"notes": ["The supercell has 84 atoms, and its images lie 11.6 Å apart. In that cell, at one mean-value k-point, away from Γ, VASP relaxed two starting distortions with PBEsol, in which none bound the electron, and then the likeliest that hadn't stayed localised with r²SCAN. In r²SCAN, at that k-point, the undistorted cell's lowest empty orbital is 47% on Sn, 46% on O and 7% on Sr, counting only what lies within spheres about the atoms, which would miss much of it if it is s-like.", "No self-trapped electron was found. Held on a single Sn (one with 6 O neighbours), it costs 0.4 eV more than a free one in PBEsol. From the likeliest other starting structure it spread too far to count as localised in both functionals, even when the forces that it exerts on the atoms were artificially increased. So the trapping energy is given as 0. A large polaron, wider than the cell, isn't ruled out.", "Another form of this crystal is 1 meV per atom lower, so this one may be unstable to a distortion that this supercell can't hold."]}, "run_times": {"this_property": ["Our DFT code, r²SCAN single point (14 atoms, 48 k-points): 7 s on 4 vCPUs (AMD EPYC).", "Our DFT code, r²SCAN DFPT Γ-point phonons, permittivity and Born charges with their ground state (14 atoms, 48 k-points, further k-points of its own for the field's response): 28 s on 16 vCPUs (AMD EPYC).", "pydefect, finite-size charge corrections, 2 runs: 3 to 5 s each on 4 vCPUs (Intel Xeon)."]}}